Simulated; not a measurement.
{"formula": "Sr2Pd6GaSn", "space_group": "C2/m", "property": "relaxed structure and formation energy", "method": {"name": "r²SCAN", "program": "dft", "known_error": "On alloys and other crystals with few anions or none in our tests, it missed measured formation enthalpies by 0.05 eV per atom and volumes by 1.5% on average. Its competing phases and elements may have used any of our builds. Put on one zero, their energies agreed within 0.13 meV per atom in nine of ten, but about one magnetic run in fifty ended in another state."}, "notes": ["A learned potential took the relaxation's first steps, and DFT finished it. No distortion of lower symmetry was looked for, except any that an order of spins or orbitals brings, so the crystal may be unstable against one.", "The values with spin–orbit coupling rest on a further run, with no atom moved. All the others leave it out.", "The hull is built from a list of measured and predicted phases of these elements, in the same method. Most of those were relaxed by a learned potential and then loosely by DFT, which in a few left the potential's cell as it was.", "In our tests the cohesive energies of 22 transition metals missed by 0.4 eV per atom on average, and a compound carries its elements' errors in proportion.", "The states at the Fermi level are averaged over about 0.1 eV.", "A label such as Pd1 counts that element's sites, in the structure's order.", "Our list of phases has no other structure of this formula, so none was compared.", "r²SCAN puts grey tin, the reference for Sn, about 0.1 eV per atom too far below white tin, the metal (against the real difference in Mehl et al., arXiv:2010.07168). So a metal's formation energy can be about 0.1 eV too high for each Sn atom, as our fit to measured intermetallics also finds, with a wide scatter. That changes its energy above the hull only where elemental Sn is a competing phase."], "structure": {"cell": {"a": 12.252, "b": 5.607, "c": 8.577, "beta": 132.32}, "sites": [["Sr", "4i", 0.2531, 0, 0.7141], ["Pd", "4i", 0.2468, 0, 0.1009], ["Pd", "8j", 0.0131, 0.2463, 0.7691], ["Ga", "2a", 0, 0, 0], ["Sn", "2d", 0, 0.5, 0.5]], "relaxed_in": "r²SCAN", "before_relaxation": {"source": "a calculated one from the Alexandria database", "space_group": "C2/m", "cell": {"a": 12.345, "b": 5.681, "c": 8.639, "beta": 132.59}, "sites": [["Sr", "4i", 0.2527, 0, 0.7177], ["Pd", "4i", 0.247, 0, 0.0978], ["Pd", "8j", 0.0091, 0.2466, 0.7653], ["Ga", "2a", 0, 0, 0], ["Sn", "2d", 0, 0.5, 0.5]]}}, "values": {"formation_energy_eV_per_atom": -0.622, "energy_above_hull_meV_per_atom": 79, "cohesive_energy_eV_per_atom": 4.05, "band_gap_eV": 0.0, "states_at_fermi_level_per_eV_per_atom": 0.33, "unenhanced_sommerfeld_coefficient_mJ_per_K2_per_mol_of_atoms": 0.78, "density_g_per_cm3": 7.64, "volume_Å3_per_atom": 21.78, "magnetic_order": "none", "formation_energy_with_spin_orbit_eV_per_atom": -0.617, "band_gap_with_spin_orbit_eV": 0.0, "states_at_fermi_level_with_spin_orbit_per_eV_per_atom": 0.33, "dimensions_of_bonding": 3, "is_polar": false, "nearest_neighbours_Å": {"Pd–Ga": 2.51, "Pd–Sn": 2.62, "Sr–Pd": 3.22}, "neighbours": {"Sr": "11 Pd at 3.22 to 3.58 Å, 2 Ga at 3.61 Å and 2 Sn at 3.63 Å", "Pd1": "1 Ga at 2.52 Å, 1 Sn at 2.65 Å, 4 Pd (2 at 2.69 and 2 at 2.74 Å) and 3 Sr (2 at 3.22 and 1 at 3.37 Å) [2 more Pd at 3.32 Å]", "Pd2": "1 Ga at 2.51 Å, 1 Sn at 2.62 Å, 4 Pd at 2.69 to 2.85 Å and 4 Sr at 3.22 to 3.58 Å", "Ga": "6 Pd (4 at 2.51 and 2 at 2.52 Å) and 4 Sr at 3.61 Å", "Sn": "6 Pd (4 at 2.62 and 2 at 2.65 Å) and 4 Sr at 3.63 Å"}, "lowest_mixture_of_other_formulas": [{"formula": "Sr3Pd7Ga2", "space_group": "R-3m", "share_of_atoms": 0.48, "formation_energy_eV_per_atom": -0.737, "structure_is_by_analogy": true}, {"formula": "Sr2Pd9Sn3", "space_group": "Cmcm", "share_of_atoms": 0.42, "formation_energy_eV_per_atom": -0.64, "structure_is_by_analogy": true}, {"formula": "SrPd3Ga2", "space_group": "P6/mmm", "share_of_atoms": 0.06, "formation_energy_eV_per_atom": -0.812, "structure_is_from": "OQMD"}, {"formula": "SrPd2Sn", "space_group": "Pnma", "share_of_atoms": 0.04, "formation_energy_eV_per_atom": -0.744, "structure_is_from": "Alexandria"}], "energy_above_that_mixture_meV_per_atom": 79}, "notes_on_the_results": {"notes": ["The formation energy is relative to fcc Sr (ferromagnetic in r²SCAN, unlike the real metal; the moments lower that metal by about 8 meV per Sr atom), fcc Pd (ferromagnetic in r²SCAN, unlike the real metal; the moments lower that metal by about 10 meV per Pd atom), α-Ga and grey Sn.", "No lower state came from starting with parallel spins."]}, "run_times": {"relaxation_and_ground_state": ["The learned potential PET-MAD, first guess at the structure, which DFT may not use (10 atoms): 16 s on 4 vCPUs (AMD EPYC).", "r²SCAN single point, 2 runs (10 atoms): 16 s (160 k-points, light settings) and 18 s (45 k-points, spin-polarised) on 4 vCPUs (Intel Xeon).", "r²SCAN single point, 3 runs (10 atoms): from 5 s (160 k-points, spin-polarised, light settings) to 19 s (384 k-points) on 16 vCPUs, summing to 36 s.", "r²SCAN relaxation (10 atoms, 180 k-points, 6 steps): 14 s on 16 vCPUs (Intel Xeon).", "r²SCAN single point with band energies (10 atoms, 245 k-points, bands at 300 k-points): 18 s on 16 vCPUs (Intel Xeon).", "r²SCAN single point with density of states (10 atoms, 100 k-points, 800-point k-mesh for the density of states): 7 s on 16 vCPUs (AMD EPYC).", "r²SCAN+SOC single point with density of states (10 atoms, 100 k-points, 800-point k-mesh for the density of states): 35 s on 16 vCPUs (AMD EPYC).", "Together these used 33 vCPU-minutes."]}}